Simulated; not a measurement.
{"formula": "Sb2Te5", "space_group": "C2/m", "property": "electronic permittivity and Born charges", "method": {"name": "HSE06 perturbation theory, with the ions held, on the structure from r²SCAN+rVV10", "program": "dft", "known_error": "In our tests of HSE06 on 19 crystals without moments, the electronic permittivity was typically 2% from the measured one, and at worst 35% too low."}, "notes": ["The indices and the reflectance, at normal incidence, hold well below the gap and above the vibrations, and the polarisability is by Clausius and Mossotti's relation. A single permittivity is a mean over directions, and the single index and the reflectance follow from the mean electronic permittivity. The principal indices are listed lowest first, and the birefringence is their spread.", "Tensors have x along a and y in the plane of a and b, and a Born tensor is that of the atom at its site's listed position, with a row for each direction of the field. An element's sites are numbered in the structure's order.", "The structure's stability wasn't tested in HSE06.", "The values leave out spin–orbit coupling.", "The remaining notes are on the crystal's structure and ground state.", "Without spin–orbit coupling, a narrow gap in r²SCAN+rVV10 of a compound of Sb, Te, Hg or Tl can be too wide as well as too narrow.", "With spin–orbit coupling a gap in r²SCAN+rVV10 is usually too narrow, so it needn't be nearer the real one than the gap without."], "caution": "Some of these results are doubtful; see the notes after them.", "structure": {"cell": {"a": 15.301, "b": 4.145, "c": 9.238, "beta": 110.61}, "sites": [["Sb", "4i", 0.3756, 0, 0.6731], ["Te", "2a", 0, 0, 0], ["Te", "4i", 0.1339, 0, 0.5429], ["Te", "4i", 0.4239, 0, 0.1633]], "relaxed_in": "r²SCAN+rVV10", "starting_structure": "a calculated one from the Open Quantum Materials Database"}, "values": {"electronic_permittivity": 15.1, "refractive_index": 3.88, "principal_refractive_indices": [2.94, 3.96, 4.574], "birefringence": 1.635, "reflectance_below_the_gap": 0.349, "electronic_polarisability_Å3_per_formula_unit": 54.0, "electronic_permittivity_tensor": [[8.87, 0, -1.24], [0, 20.9, 0], [-1.24, 0, 15.5]], "born_charges_e": [{"site": "Sb", "mean": 3.2, "tensor": [[2.38, 0, 1.59], [0, 3.44, 0], [3.99, 0, 3.78]]}, {"site": "Te1", "mean": 3.43, "tensor": [[0.58, 0, -0.2], [0, 8.96, 0], [-4.91, 0, 0.76]]}, {"site": "Te2", "mean": -1.42, "tensor": [[-0.69, 0, -0.95], [0, -2.43, 0], [-1.64, 0, -1.15]]}, {"site": "Te3", "mean": -3.5, "tensor": [[-1.98, 0, -0.54], [0, -5.49, 0], [0.1, 0, -3.01]]}]}, "ground_state": {"method": "r²SCAN+rVV10", "program": "dft", "energy_above_hull_meV_per_atom": 109, "magnetic_order": "none"}, "notes_on_the_results": {"notes": ["Where the gap without exact exchange is narrow or closed, as it is here, HSE06's electronic permittivity can be far off."]}, "run_times": {"this_property": ["HSE06 single point (7 atoms, 36 k-points): 23 s on 16 vCPUs (AMD EPYC).", "HSE06 DFPT permittivity and Born charges with their ground state (7 atoms, 36 k-points, 1,024-point k-mesh for the field's response in a reduced basis, 2,000-point k-mesh for the sum of the electric susceptibility, 12-point k-mesh for the exact exchange in that response): 25 min on 32 vCPUs (AMD EPYC).", "Together these used 13 vCPU-hours."]}}